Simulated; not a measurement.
{"formula": "AgIn5Se8", "space_group": "P-42m", "property": "point defect", "of": {"defect": "interstitial H"}, "method": {"name": "DD-RSH-CAM supercell at one k-point, with the atoms held where r²SCAN+rVV10 left them after a search in PBEsol, and corrected for its size", "program": "VASP 6.6.1, with our DFT code for the band gap and the permittivities, and pydefect 0.10.1 for the correction", "known_error": "Hydrogen's levels were 0.13 eV from measured ones on average in eight semiconductors."}, "notes": ["Charges from +1 to −1 were calculated, in a supercell of 56 atoms whose images lie 11.6 Å apart. There, at one mean-value k-point, away from Γ, VASP relaxed 13 defect structures with PBEsol, and then, with r²SCAN+rVV10, the best at each charge that the defect held. A relaxation stops, often at its first step in the second functional, once it is predicted to gain under 4 meV more in the first or 8 meV in the second, and that gain is counted. One that runs out of steps may have up to 50 meV left. The size correction (after Kumagai and Oba) uses a static permittivity of 10.4 to 11.5 by axis.", "Only its likeliest places were calculated, so a lower one may have been missed. Only the nearest neighbours are listed, so longer bonds may be left out.", "A shallow level's depth isn't the hybrid's own, since the model takes its mass and permittivity from the study in r²SCAN.", "The remaining notes are on the crystal's structure and ground state.", "A real form can lie above another if it is made at high pressure or temperature. DFT can also misrank two forms, as r²SCAN puts rutile above anatase, and hcp Co above bcc.", "r²SCAN+rVV10 puts Cu's and Ag's filled d levels too high, so such a compound's gap is typically 0.6 to 1.1 eV too narrow, and can close."], "structure": {"cell": {"a": 5.799, "c": 11.761}, "sites": [["Ag", "1a", 0, 0, 0], ["In", "1b", 0.5, 0.5, 0.5], ["In", "4m", 0, 0.5, 0.2453], ["Se", "4n", 0.225, 0.225, 0.3883], ["Se", "4n", 0.2754, 0.2754, 0.8836]], "relaxed_in": "r²SCAN+rVV10", "starting_structure": "a measured one from the Crystallography Open Database"}, "values": {"host_band_gap_eV": 1.51, "stable_charges": [1, 0], "transition_levels": [{"charges": "+1/0", "above_valence_band_eV": 1.49, "below_conduction_band_eV": 0.02, "kind": "shallow donor"}]}, "ground_state": {"method": "r²SCAN+rVV10", "program": "our DFT code", "energy_above_hull_meV_per_atom": 6, "magnetic_order": "none"}, "notes_on_the_results": {"notes": ["VASP then ran DD-RSH-CAM on three of the defect's structures and on the perfect cell, with the atoms held. Those are the states that were stable in r²SCAN or might become so, and the hybrid hasn't tested any other charge. The valence-band top is the perfect cell's highest level, moved by r²SCAN's step from its k-point to the true top, and the gap of 1.5 eV is DD-RSH-CAM's by our DFT code. DD-RSH-CAM's share of exact exchange falls from 100% at short range to 14% at long range, which is the inverse of the crystal's electronic permittivity, and is half way between at 0.4 Å.", "As the Fermi level rises through the gap, the defect's charge goes from +1 to 0. (+1/0) is shallow: no deeper state of its electron was found, and a hydrogen-like model with a calculated band mass of 0.14 free-electron masses binds it by roughly 0.016 eV. No negative state was found to be stable in the gap (though the crossing (+1/−1) lies only 0.15 eV inside the conduction band).", "Counting from the valence-band top, the study from r²SCAN+rVV10's energies, in HSE06's gap of 1.2 eV, has (+1/0) shallow, about 0.016 eV from the conduction-band bottom by a hydrogen-like model.", "At a charge of +1, it has 1 Se at 1.51 Å.", "In DD-RSH-CAM some of the charge is in a band at a charge of 0, so that state is left out.", "These further numbers aren't settled. A state at a charge of 0 isn't counted, since some of the charge is in a band. If it is counted, then by DD-RSH-CAM's own states, at +1, 0 and −1, (+1/0) lies 0.44 eV inside the conduction band. The energy of so spread an electron depends on the cell. At its one k-point, the perfect crystal's lowest empty level lies 0.79 eV above the conduction-band bottom, and the electron gains up to 0.21 eV by exchange with itself.", "The remaining notes are on the crystal's structure and ground state.", "The crystal lies 6 meV per atom above another structure of this formula, one built by analogy with a form of AgIn₅S₈, in space group F-43m."]}, "run_times": {"this_property": ["Our DFT code, r²SCAN DFPT permittivity and Born charges with their ground state (14 atoms, 100 k-points, 405-point k-mesh for the density and further k-points of its own for the field's response): 3.0 min on 16 vCPUs (AMD EPYC).", "Our DFT code, RPA@r²SCAN dielectric matrix at one q-point with its ground state (14 atoms, 2 k-points, 1,650 empty bands, 150 eV screening cutoff): 58 s on 16 vCPUs (AMD EPYC).", "Our DFT code, DD-RSH-CAM single point (14 atoms, 75 k-points): 2.8 min on 16 vCPUs (AMD EPYC).", "Our DFT code, DD-RSH-CAM's screened stand-in single point with band energies (14 atoms, 75 k-points, bands at 2 k-points): 4.2 min on 16 vCPUs (AMD EPYC).", "Our DFT code, r²SCAN single point, 2 runs (14 atoms): 17 s (32 k-points) and 29 s (100 k-points) on 4 vCPUs (AMD EPYC).", "Our DFT code, r²SCAN single point with band energies (14 atoms, 64 k-points, bands at 59 k-points): 21 s on 16 vCPUs (AMD EPYC).", "Our DFT code, r²SCAN single point with band energies (14 atoms, 64 k-points, bands at 14 k-points): 31 s on 4 vCPUs (AMD EPYC).", "Our DFT code, HSE06 single point with band energies (14 atoms, 75 k-points, bands at 2 k-points): 4.1 min on 16 vCPUs (AMD EPYC).", "Our DFT code, r²SCAN single point with band energies (14 atoms, 75 k-points, bands at 4 k-points): 15 s on 4 vCPUs (AMD EPYC).", "Our DFT code, r²SCAN DFPT Γ-point phonons, permittivity and Born charges with their ground state (14 atoms, 100 k-points, 405-point k-mesh for the density and further k-points of its own for the field's response): 4.1 min on 16 vCPUs (AMD EPYC).", "pydefect, finite-size charge corrections, 15 runs: 2 to 4 s each on 4 vCPUs (AMD EPYC), summing to 33 s.", "Its runs, timed or not, include those on the perfect crystal, and the semilocal search for the defect's structures."]}}